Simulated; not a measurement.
{"formula": "Y3ScO6", "space_group": "Ia-3", "property": "shifts of the vibrations at Γ with pressure", "method": {"name": "harmonic modes at Γ, from force constants by perturbation theory in r²SCAN, in cells with 2% less and more volume, with the shape and atoms relaxed", "program": "The DFT code, with our own scripts for the modes and their slopes", "known_error": "In our tests on 14 insulators without moments, half of 62 measured slopes, all under 10 cm⁻¹ per GPa, were met within 0.4, and nine in ten within 1.1."}, "notes": ["A Grüneisen parameter is −d ln ν/d ln V, and a slope is that times the frequency over the bulk modulus, both at zero pressure and 0 K.", "In our tests, two codes' Grüneisen parameters differed by up to 0.15 for lines above 170 cm⁻¹, and mostly by up to 0.4 for those from 90 to 150, and none under 90 was compared. For a line near 90 cm⁻¹ that pressure softens fast, they were −5.9 and −4.4.", "Polar modes are taken at their transverse frequencies.", "The remaining notes are on the crystal's structure and ground state.", "The gap in r²SCAN is typically 20 to 30% too narrow, by our tests."], "caution": "The crystal's structure or ground state is in some doubt; see the notes after the results.", "values": {"highest_mode_slope_cm-1_per_GPa": 5.3, "highest_mode_gruneisen_parameter": 1.36, "least_gruneisen_parameter_of_modes_from_50_cm-1": -0.1, "modes": [{"frequency_cm-1": 125, "symmetry": "Tg", "allowed_in": "Raman", "gruneisen_parameter": 0.0, "slope_cm-1_per_GPa": 0.0, "kinetic_energy_and_motion": "Y 91%"}, {"frequency_cm-1": 136, "symmetry": "Tu", "allowed_in": "infrared", "gruneisen_parameter": 0.1, "slope_cm-1_per_GPa": 0.1, "kinetic_energy_and_motion": "Y 68%, Sc 19%"}, {"frequency_cm-1": 139, "symmetry": "Tg", "allowed_in": "Raman", "gruneisen_parameter": 0.5, "slope_cm-1_per_GPa": 0.5, "kinetic_energy_and_motion": "Y 91%"}, {"frequency_cm-1": 144, "symmetry": "Eu", "allowed_in": "neither Raman nor infrared", "gruneisen_parameter": 0.8, "slope_cm-1_per_GPa": 0.8, "kinetic_energy_and_motion": "Y 72%, Sc 20%"}, {"frequency_cm-1": 149, "symmetry": "Au", "allowed_in": "neither Raman nor infrared", "gruneisen_parameter": -0.1, "slope_cm-1_per_GPa": -0.1, "kinetic_energy_and_motion": "Y 53%, Sc 39%"}, {"frequency_cm-1": 165, "symmetry": "Ag", "allowed_in": "Raman", "gruneisen_parameter": 1.1, "slope_cm-1_per_GPa": 1.2, "kinetic_energy_and_motion": "Y 91%"}, {"frequency_cm-1": 173, "symmetry": "Tu", "allowed_in": "infrared", "gruneisen_parameter": 1.22, "slope_cm-1_per_GPa": 1.4, "kinetic_energy_and_motion": "Y 87%"}, {"frequency_cm-1": 176, "symmetry": "Tg", "allowed_in": "Raman", "gruneisen_parameter": 1.35, "slope_cm-1_per_GPa": 1.5, "kinetic_energy_and_motion": "Y 91%"}, {"frequency_cm-1": 179, "symmetry": "Tu", "allowed_in": "infrared", "gruneisen_parameter": 1.5, "slope_cm-1_per_GPa": 1.7, "kinetic_energy_and_motion": "Y 81%"}, {"frequency_cm-1": 188, "symmetry": "Eg", "allowed_in": "Raman", "gruneisen_parameter": 1.14, "slope_cm-1_per_GPa": 1.4, "kinetic_energy_and_motion": "Y 86%"}, {"frequency_cm-1": 201, "symmetry": "Tu", "allowed_in": "infrared", "gruneisen_parameter": 2.12, "slope_cm-1_per_GPa": 2.8, "kinetic_energy_and_motion": "Y 50%, Sc 48%"}, {"frequency_cm-1": 231, "symmetry": "Tu", "allowed_in": "infrared", "gruneisen_parameter": 1.73, "slope_cm-1_per_GPa": 2.6, "kinetic_energy_and_motion": "Sc 67%, Y 24%"}, {"frequency_cm-1": 234, "symmetry": "Tg", "allowed_in": "Raman", "gruneisen_parameter": 1.42, "slope_cm-1_per_GPa": 2.2, "kinetic_energy_and_motion": "Y 85%, O 15%"}, {"frequency_cm-1": 241, "symmetry": "Au", "allowed_in": "neither Raman nor infrared", "gruneisen_parameter": 3.46, "slope_cm-1_per_GPa": 5.4, "kinetic_energy_and_motion": "O 46%, Sc 40%; stretches Sc–O"}, {"frequency_cm-1": 254, "symmetry": "Tg", "allowed_in": "Raman", "gruneisen_parameter": 1.42, "slope_cm-1_per_GPa": 2.3, "kinetic_energy_and_motion": "Y 91%"}, {"frequency_cm-1": 260, "symmetry": "Tu", "allowed_in": "infrared", "gruneisen_parameter": 3.25, "slope_cm-1_per_GPa": 5.5, "kinetic_energy_and_motion": "O 76%, Sc 21%; stretches Sc–O"}, {"frequency_cm-1": 274, "symmetry": "Eu", "allowed_in": "neither Raman nor infrared", "gruneisen_parameter": 2.23, "slope_cm-1_per_GPa": 4.0, "kinetic_energy_and_motion": "Sc 60%, O 23%, Y 16%"}, {"frequency_cm-1": 277, "symmetry": "Tu", "allowed_in": "infrared", "gruneisen_parameter": 1.82, "slope_cm-1_per_GPa": 3.3, "kinetic_energy_and_motion": "O 38%, Sc 38%, Y 24%"}, {"frequency_cm-1": 292, "symmetry": "Au", "allowed_in": "neither Raman nor infrared", "gruneisen_parameter": 1.65, "slope_cm-1_per_GPa": 3.1, "kinetic_energy_and_motion": "O 60%, Y 26%"}, {"frequency_cm-1": 312, "symmetry": "Eg", "allowed_in": "Raman", "gruneisen_parameter": 1.92, "slope_cm-1_per_GPa": 3.9, "kinetic_energy_and_motion": "O 94%"}, {"frequency_cm-1": 314, "symmetry": "Tg", "allowed_in": "Raman", "gruneisen_parameter": 2.05, "slope_cm-1_per_GPa": 4.2, "kinetic_energy_and_motion": "O 94%; stretches Sc–O and Y–O"}, {"frequency_cm-1": 315, "symmetry": "Tu", "allowed_in": "infrared", "gruneisen_parameter": 1.96, "slope_cm-1_per_GPa": 4.0, "kinetic_energy_and_motion": "O 87%"}, {"frequency_cm-1": 331, "symmetry": "Tu", "allowed_in": "infrared", "gruneisen_parameter": 1.82, "slope_cm-1_per_GPa": 3.9, "kinetic_energy_and_motion": "O 57%, Y 22%, Sc 21%; stretches Sc–O"}, {"frequency_cm-1": 335, "symmetry": "Tu", "allowed_in": "infrared", "gruneisen_parameter": 1.68, "slope_cm-1_per_GPa": 3.7, "kinetic_energy_and_motion": "O 44%, Y 38%, Sc 18%"}, {"frequency_cm-1": 338, "symmetry": "Tg", "allowed_in": "Raman", "gruneisen_parameter": 1.39, "slope_cm-1_per_GPa": 3.1, "kinetic_energy_and_motion": "O 98%; stretches Y–O"}, {"frequency_cm-1": 351, "symmetry": "Tg", "allowed_in": "Raman", "gruneisen_parameter": 1.36, "slope_cm-1_per_GPa": 3.1, "kinetic_energy_and_motion": "O 90%; stretches Y–O"}, {"frequency_cm-1": 352, "symmetry": "Tu", "allowed_in": "infrared", "gruneisen_parameter": 1.6, "slope_cm-1_per_GPa": 3.7, "kinetic_energy_and_motion": "O 72%, Sc 16%; stretches Y–O"}, {"frequency_cm-1": 354, "symmetry": "Eu", "allowed_in": "neither Raman nor infrared", "gruneisen_parameter": 1.69, "slope_cm-1_per_GPa": 3.9, "kinetic_energy_and_motion": "O 92%"}, {"frequency_cm-1": 364, "symmetry": "Ag", "allowed_in": "Raman", "gruneisen_parameter": 1.43, "slope_cm-1_per_GPa": 3.4, "kinetic_energy_and_motion": "O 95%; stretches Y–O"}, {"frequency_cm-1": 378, "symmetry": "Tu", "allowed_in": "infrared", "gruneisen_parameter": 0.96, "slope_cm-1_per_GPa": 2.4, "kinetic_energy_and_motion": "O 88%; stretches Y–O"}, {"frequency_cm-1": 381, "symmetry": "Tg", "allowed_in": "Raman", "gruneisen_parameter": 1.61, "slope_cm-1_per_GPa": 4.0, "kinetic_energy_and_motion": "O 87%; stretches Y–O"}, {"frequency_cm-1": 382, "symmetry": "Eg", "allowed_in": "Raman", "gruneisen_parameter": 1.85, "slope_cm-1_per_GPa": 4.6, "kinetic_energy_and_motion": "O 92%; stretches Y–O"}, {"frequency_cm-1": 400, "symmetry": "Tg", "allowed_in": "Raman", "gruneisen_parameter": 1.42, "slope_cm-1_per_GPa": 3.7, "kinetic_energy_and_motion": "O 96%; stretches Y–O"}, {"frequency_cm-1": 407, "symmetry": "Eu", "allowed_in": "neither Raman nor infrared", "gruneisen_parameter": 1.17, "slope_cm-1_per_GPa": 3.1, "kinetic_energy_and_motion": "O 85%"}, {"frequency_cm-1": 432, "symmetry": "Tu", "allowed_in": "infrared", "gruneisen_parameter": 0.84, "slope_cm-1_per_GPa": 2.4, "kinetic_energy_and_motion": "O 96%; stretches Y–O"}, {"frequency_cm-1": 439, "symmetry": "Tg", "allowed_in": "Raman", "gruneisen_parameter": 1.63, "slope_cm-1_per_GPa": 4.7, "kinetic_energy_and_motion": "O 95%; stretches Y–O"}, {"frequency_cm-1": 442, "symmetry": "Ag", "allowed_in": "Raman", "gruneisen_parameter": 1.32, "slope_cm-1_per_GPa": 3.8, "kinetic_energy_and_motion": "O 97%; stretches Y–O"}, {"frequency_cm-1": 445, "symmetry": "Au", "allowed_in": "neither Raman nor infrared", "gruneisen_parameter": 1.56, "slope_cm-1_per_GPa": 4.5, "kinetic_energy_and_motion": "O 95%; stretches Y–O"}, {"frequency_cm-1": 463, "symmetry": "Tu", "allowed_in": "infrared", "gruneisen_parameter": 1.74, "slope_cm-1_per_GPa": 5.3, "kinetic_energy_and_motion": "O 96%; stretches Y–O"}, {"frequency_cm-1": 477, "symmetry": "Tg", "allowed_in": "Raman", "gruneisen_parameter": 1.32, "slope_cm-1_per_GPa": 4.1, "kinetic_energy_and_motion": "O 99%; stretches Y–O"}, {"frequency_cm-1": 495, "symmetry": "Tu", "allowed_in": "infrared", "gruneisen_parameter": 1.47, "slope_cm-1_per_GPa": 4.8, "kinetic_energy_and_motion": "O 97%; stretches Y–O"}, {"frequency_cm-1": 527, "symmetry": "Tg", "allowed_in": "Raman", "gruneisen_parameter": 1.13, "slope_cm-1_per_GPa": 3.9, "kinetic_energy_and_motion": "O 93%"}, {"frequency_cm-1": 540, "symmetry": "Au", "allowed_in": "neither Raman nor infrared", "gruneisen_parameter": 0.8, "slope_cm-1_per_GPa": 2.8, "kinetic_energy_and_motion": "O 91%; stretches Y–O"}, {"frequency_cm-1": 570, "symmetry": "Ag", "allowed_in": "Raman", "gruneisen_parameter": 1.33, "slope_cm-1_per_GPa": 4.9, "kinetic_energy_and_motion": "O 100%; stretches Sc–O and Y–O"}, {"frequency_cm-1": 572, "symmetry": "Tu", "allowed_in": "infrared", "gruneisen_parameter": 1.2, "slope_cm-1_per_GPa": 4.5, "kinetic_energy_and_motion": "O 90%; stretches Y–O"}, {"frequency_cm-1": 580, "symmetry": "Eg", "allowed_in": "Raman", "gruneisen_parameter": 1.12, "slope_cm-1_per_GPa": 4.2, "kinetic_energy_and_motion": "O 100%; stretches Y–O"}, {"frequency_cm-1": 600, "symmetry": "Eu", "allowed_in": "neither Raman nor infrared", "gruneisen_parameter": 1.26, "slope_cm-1_per_GPa": 4.9, "kinetic_energy_and_motion": "O 92%; stretches Y–O"}, {"frequency_cm-1": 604, "symmetry": "Tg", "allowed_in": "Raman", "gruneisen_parameter": 1.36, "slope_cm-1_per_GPa": 5.3, "kinetic_energy_and_motion": "O 96%; stretches Y–O"}], "bulk_modulus_GPa": 154}, "structure": {"cell": {"a": 10.421}, "sites": [["Y", "24d", 0.2856, 0, 0.25], ["Sc", "8a", 0, 0, 0], ["O", "48e", 0.0921, 0.1357, 0.6277]], "relaxed_in": "r²SCAN", "starting_structure": "an ordered model of a disordered alloy, made by putting other elements into a structure from the Materials Project or the Crystallography Open Database and relaxing it with the learned potential PET-OMat"}, "ground_state": {"method": "r²SCAN", "program": "dft", "energy_above_hull_meV_per_atom": 29, "magnetic_order": "none"}, "notes_on_the_results": {"notes": ["A separate calculation of its harmonic spectrum, by frozen waves, found no imaginary mode at its own wavevectors.", "The remaining notes are on the crystal's structure and ground state.", "The crystal lies 29 meV per atom above another structure of this formula, one built by analogy with a form of Ho₃ScO₆, in space group R-3."]}, "run_times": {"this_property": ["r²SCAN relaxation in a fixed cell, 3 runs (40 atoms, 4×4×4 k-mesh): from 8 s (1 step) to 21 s (4 steps) on 16 vCPUs (AMD EPYC), summing to 41 s.", "r²SCAN DFPT Γ-point phonons with their ground state, 3 runs (40 atoms, 3×3×3 k-mesh): 69 to 88 s each on 16 vCPUs (AMD EPYC), summing to 3.9 min.", "Together these used 74 vCPU-minutes."]}}